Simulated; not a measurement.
{"formula": "Ti2I3Br3", "space_group": "P-62m", "property": "magnetic ordering temperature, exchange couplings and magnons", "method": {"name": "r²SCAN+U+rVV10 (U = 1.4 eV on Ti) fit to collinear orders' energies, with a classical Monte Carlo", "program": "The DFT code and UppASD 6.0.2", "known_error": "On oxides and fluorides with a U it was mostly too low, and came within a quarter of the measured ordering temperature for 7 of 9 in our first test but only 1 of 11 in a second, where it gave 0.1 to 2 times the measured one, and it was far too high for a ferromagnetic iodide."}, "notes": ["The couplings are from the energies of collinear orders, with the relaxed crystal held. 11 runs were made, in cells of up to 16 atoms. The k-meshes have 18 to 64 points.", "The Curie–Weiss temperature is much rougher than an ordering temperature, and can have the wrong sign where couplings compete.", "A coupling's neighbours are the number of such pairs that an atom of its first site has, on average.", "With the same couplings, quantum spins S would have mean-field and Curie–Weiss temperatures (S + 1)/S times as large as these classical ones.", "With a U the couplings and magnons may still be too strong. Classical spins order too low, which can hide that in the temperature.", "The values leave out spin–orbit coupling.", "The remaining notes are on the crystal's structure and ground state.", "In our tests on five chlorides and bromides, the gap in r²SCAN with a U was up to 1.5 eV too narrow.", "r²SCAN+U+rVV10 can choose the wrong magnetic order, or give one to a crystal that really has none.", "A U can give moments to a compound with one d electron that really has none, as it does the metal SrVO₃, and VO₂, whose ions really pair."], "caution": "Some of these results are doubtful; see the notes after them.", "structure": {"cell": {"a": 6.984, "c": 6.396}, "sites": [["Ti", "2e", 0, 0, 0.2574], ["I", "3f", 0.325, 0, 0], ["Br", "3g", 0.7016, 0, 0.5]], "relaxed_in": "r²SCAN+U+rVV10 (U = 1.4 eV on Ti)", "starting_structure": "a calculated one from the Open Quantum Materials Database"}, "values": {"neel_temperature_K": null, "mean_field_temperature_K": 544, "curie_weiss_temperature_K": -589, "model_keeps_the_order": true, "magnon_bandwidth_meV": 266, "fastest_magnon_speed_km_per_s": 130, "mean_spins_with_what_they_induce_μB": {"Ti": 1.0}, "chief_couplings": [{"pair": "Ti–Ti", "distance_Å": 3.1, "neighbours": 1, "spins": "opposed", "J_meV": -84.4}, {"pair": "Ti–Ti", "distance_Å": 3.29, "neighbours": 1, "spins": "opposed", "J_meV": -62.1}, {"pair": "Ti–Ti", "distance_Å": 6.4, "neighbours": 2, "spins": "parallel", "J_meV": -3.0}]}, "ground_state": {"method": "r²SCAN+U+rVV10", "program": "dft", "energy_above_hull_meV_per_atom": 26, "magnetic_order": "antiferromagnetic"}, "notes_on_the_results": {"notes": ["They are fitted to E = −Σ J e·e over pairs of unit vectors, so a positive J favours parallel spins. There are 4 couplings, out to 7.0 Å, which take in those of longer bonds. Of the couplings, 1 is too small to tell from none, and taken as none. The fit misses the energies by 0.26 meV per spin, where those energies span 150 meV per spin.", "All of one atom's couplings add up to: Ti +141 meV. In such a sum each counts as positive where it favours this order. In the model, parallel spins lie 146 meV per spin above this order, with the structure held.", "In the model this order is stable against every small turn, so no spiral, canting or other order lies lower.", "In a classical Monte Carlo (UppASD) it orders at 15 K, against 544 K in mean field. Its couplings of over a twentieth of the strongest join the spins only into chains. The Monte Carlo's figure then rests on what little holds the order together, and on the shape of the sample that was simulated, so it isn't given as a value. Whether and where the real crystal orders would also depend on quantum fluctuations and on the anisotropy, which is left out.", "The magnons are from linear spin-wave theory without anisotropy. The long waves' speed in the slowest direction couldn't be settled."]}, "run_times": {"this_property": ["r²SCAN+U+rVV10 single point, 11 runs (spin-polarised): from 23 s (8 atoms, 4×4×4 k-mesh) to 71 s (16 atoms, 24 k-points) on 4 vCPUs (Intel Xeon), summing to 9.1 min.", "UppASD, classical Heisenberg Monte Carlo temperature scan with the model's ground state and spin waves (4 spins and 8 couplings per cell, supercells of some thousands of spins): 18 s on 16 vCPUs (Intel Xeon).", "Together these used 41 vCPU-minutes."]}}